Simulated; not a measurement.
{"formula": "Sr2MgBi2", "space_group": "Cmc2_1", "property": "infrared spectrum", "method": {"name": "r²SCAN+rVV10, from the harmonic vibrations at Γ and the Born charges, with the response to a field in r²SCAN", "program": "dft", "known_error": "In our tests of r²SCAN on 200 measured infrared and Raman lines of 41 crystals, half of the frequencies were within 1.6% and nine in ten within 7%, soft ones worst, but no intensity was compared with a measurement."}, "notes": ["By symmetry, the optical modes are 5A2, seen in Raman spectra alone; and 9A1 + 4B1 + 9B2, seen in both Raman and infrared spectra.", "Only a few kinds of bond are examined in naming a mode's motion, so it may also stretch others.", "The lines are at their harmonic, transverse frequencies. Stability away from Γ wasn't calculated. Intensities are areas, averaged over directions and for a mole of the formula as it's written. A relative one has the largest as 100, and is null where symmetry forbids the line. Brackets give the direction of the field that is absorbed. Only the main shares of the kinetic energy are given.", "The remaining notes are on the crystal's structure and ground state.", "The ground state's two gaps alone don't show whether spin–orbit coupling has inverted the bands.", "Without spin–orbit coupling, the gap in r²SCAN+rVV10 of a compound of Pb, Bi or Po can be far wider than the real one, as it is in PbTe and Bi₂Te₃.", "With spin–orbit coupling a gap in r²SCAN+rVV10 is usually too narrow, unless the bands are inverted, so it needn't be nearer the real one than the gap without."], "caution": "Some of these results are doubtful; see the notes after them.", "structure": {"cell": {"a": 4.862, "b": 18.159, "c": 7.985}, "sites": [["Sr", "4a", 0, 0.0268, 0], ["Sr", "4a", 0, 0.2021, 0.3256], ["Mg", "4a", 0, 0.4047, 0.158], ["Bi", "4a", 0, 0.1725, 0.7499], ["Bi", "4a", 0, 0.4345, 0.7861]], "relaxed_in": "r²SCAN+rVV10", "starting_structure": "a calculated one from the Open Quantum Materials Database"}, "values": {"infrared_active_lines": 22, "strongest_line_cm-1": 121, "its_intensity_km_per_mol": 189, "total_intensity_km_per_mol": 935, "highest_polar_longitudinal_frequency_cm-1": 248, "lines": [{"frequency_cm-1": 47, "symmetry": "A1 (∥ c)", "relative_intensity": 1, "raman_active": true, "kinetic_energy": "Bi 81%, Sr 18%"}, {"frequency_cm-1": 49, "symmetry": "B2 (∥ b)", "relative_intensity": 1, "raman_active": true, "kinetic_energy": "Bi 81%, Sr 18%"}, {"frequency_cm-1": 54, "symmetry": "A2", "relative_intensity": null, "raman_active": true, "kinetic_energy": "Bi 74%, Sr 23%"}, {"frequency_cm-1": 57, "symmetry": "A1 (∥ c)", "relative_intensity": 0, "raman_active": true, "kinetic_energy": "Bi 83%, Sr 15%"}, {"frequency_cm-1": 66, "symmetry": "B1 (∥ a)", "relative_intensity": 0, "raman_active": true, "kinetic_energy": "Bi 78%, Sr 21%"}, {"frequency_cm-1": 69, "symmetry": "A1 (∥ c)", "relative_intensity": 11, "raman_active": true, "kinetic_energy": "Sr 75%, Bi 24%"}, {"frequency_cm-1": 72, "symmetry": "B2 (∥ b)", "relative_intensity": 0, "raman_active": true, "kinetic_energy": "Bi 83%, Sr 16%"}, {"frequency_cm-1": 74, "symmetry": "A2", "relative_intensity": null, "raman_active": true, "kinetic_energy": "Bi 93%"}, {"frequency_cm-1": 81, "symmetry": "A1 (∥ c)", "relative_intensity": 7, "raman_active": true, "kinetic_energy": "Bi 81%, Sr 17%"}, {"frequency_cm-1": 82, "symmetry": "B2 (∥ b)", "relative_intensity": 0, "raman_active": true, "kinetic_energy": "Bi 82%, Sr 16%"}, {"frequency_cm-1": 87, "symmetry": "B2 (∥ b)", "relative_intensity": 14, "raman_active": true, "kinetic_energy": "Sr 58%, Bi 41%"}, {"frequency_cm-1": 94, "symmetry": "B1 (∥ a)", "relative_intensity": 11, "raman_active": true, "kinetic_energy": "Sr 78%, Bi 20%"}, {"frequency_cm-1": 98, "symmetry": "A2", "relative_intensity": null, "raman_active": true, "kinetic_energy": "Sr 74%, Bi 25%"}, {"frequency_cm-1": 105, "symmetry": "A2", "relative_intensity": null, "raman_active": true, "kinetic_energy": "Sr 97%"}, {"frequency_cm-1": 106, "symmetry": "A1 (∥ c)", "relative_intensity": 30, "raman_active": true, "kinetic_energy": "Sr 79%, Bi 17%"}, {"frequency_cm-1": 109, "symmetry": "B2 (∥ b)", "relative_intensity": 90, "raman_active": true, "kinetic_energy": "Sr 70%, Bi 30%"}, {"frequency_cm-1": 113, "symmetry": "A1 (∥ c)", "relative_intensity": 20, "raman_active": true, "kinetic_energy": "Sr 76%, Bi 22%"}, {"frequency_cm-1": 114, "symmetry": "A1 (∥ c)", "relative_intensity": 18, "raman_active": true, "kinetic_energy": "Sr 86%"}, {"frequency_cm-1": 121, "symmetry": "B1 (∥ a)", "relative_intensity": 100, "raman_active": true, "kinetic_energy": "Sr 70%, Bi 29%"}, {"frequency_cm-1": 124, "symmetry": "B2 (∥ b)", "relative_intensity": 10, "raman_active": true, "kinetic_energy": "Sr 85%"}, {"frequency_cm-1": 131, "symmetry": "B2 (∥ b)", "relative_intensity": 2, "raman_active": true, "kinetic_energy": "Sr 79%"}, {"frequency_cm-1": 155, "symmetry": "A1 (∥ c)", "relative_intensity": 47, "raman_active": true, "kinetic_energy": "Mg 90%", "motion": "stretches Mg–Bi"}, {"frequency_cm-1": 187, "symmetry": "B2 (∥ b)", "relative_intensity": 1, "raman_active": true, "kinetic_energy": "Mg 71%, Sr 27%", "motion": "stretches Mg–Bi"}, {"frequency_cm-1": 227, "symmetry": "B2 (∥ b)", "relative_intensity": 33, "raman_active": true, "kinetic_energy": "Mg 95%", "motion": "stretches Mg–Bi"}, {"frequency_cm-1": 232, "symmetry": "A1 (∥ c)", "relative_intensity": 10, "raman_active": true, "kinetic_energy": "Mg 92%", "motion": "stretches Mg–Bi"}, {"frequency_cm-1": 238, "symmetry": "B1 (∥ a)", "relative_intensity": 85, "raman_active": true, "kinetic_energy": "Mg 92%", "motion": "stretches Mg–Bi"}, {"frequency_cm-1": 238, "symmetry": "A2", "relative_intensity": null, "raman_active": true, "kinetic_energy": "Mg 94%", "motion": "stretches Mg–Bi"}]}, "ground_state": {"method": "r²SCAN+rVV10", "program": "dft", "energy_above_hull_meV_per_atom": 0, "magnetic_order": "none"}, "notes_on_the_results": {"notes": ["The second strongest line, at 109 cm⁻¹, is 90% as strong as the strongest, so a small error could make them change places.", "The Born charges, as means over directions and each element's atoms, are 2.20 for Sr, 1.64 for Mg and −3.02 for Bi. A line's dipole needn't follow from the mean Born charges, since their principal values run from 1.37 to 3.19 for Sr.", "Spin–orbit coupling may invert the bands, and these values, which leave it out, could then be far off."]}, "run_times": {"this_property": ["r²SCAN+rVV10 finite-difference Γ-point phonons with their ground state (10 atoms, 60 k-points): 1.9 min on 16 vCPUs (AMD EPYC).", "r²SCAN DFPT permittivity and Born charges with their ground state (10 atoms, 60 k-points, 405-point k-mesh for the density and further k-points of its own for the field's response): 2.3 min on 16 vCPUs (AMD EPYC).", "Together these used 67 vCPU-minutes."]}}